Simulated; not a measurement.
{"formula": "BaHgO2", "space_group": "P6_322", "property": "electric field gradients and quadrupole couplings", "method": {"name": "r²SCAN", "program": "dft", "known_error": "These runs use's own PAW data, which differ from the ground state's."}, "notes": ["The gradients are for atoms at rest. Vzz is the tensor's principal value of largest size. A coupling is the size of eQVzz/h, for the isotope's tabulated quadrupole moment Q (Stone, IAEA, INDC(NDS)-0833, 2021). A site's number counts its element's sites in the structure's order.", "Spin–orbit coupling is left out, which can move the gradients at and beside Hg. In our tests it moved some heavy elements' by next to nothing, and Bi's in Bi₂Se₃ by over half.", "We haven't compared a gradient at Hg with measurement, so the known error doesn't cover it.", "The remaining notes are on the crystal's structure and ground state.", "A real form can lie above another if it is made at high pressure or temperature. DFT can also misrank two forms, as r²SCAN puts rutile above anatase, and hcp Co above bcc.", "The gap in r²SCAN is typically 20 to 30% too narrow, by our tests."], "values": {"sites": {"Ba1": {"Vzz_1e21_V_per_m2": -0.07, "asymmetry": 0.0, "isotope": "137Ba", "quadrupole_coupling_size_MHz": 0.398, "highest_NQR_line_MHz": 0.199}, "Ba2": {"Vzz_1e21_V_per_m2": -0.76, "asymmetry": 0.0, "isotope": "137Ba", "quadrupole_coupling_size_MHz": 4.35, "highest_NQR_line_MHz": 2.18}, "Hg": {"Vzz_1e21_V_per_m2": -75.1, "asymmetry": 0.03, "Vzz_axis": "towards a neighbouring O", "isotope": "201Hg", "quadrupole_coupling_size_MHz": 702, "highest_NQR_line_MHz": 351}, "O": {"Vzz_1e21_V_per_m2": 12.7, "asymmetry": 0.07, "isotope": "17O", "quadrupole_coupling_size_MHz": 7.86, "highest_NQR_line_MHz": 2.36}}}, "structure": {"cell": {"a": 6.843, "c": 12.529}, "sites": [["Ba", "2a", 0, 0, 0], ["Ba", "4f", "1/3", "2/3", 0.0334], ["Hg", "6h", 0.8254, 0.6508, 0.25], ["O", "12i", 0.0377, 0.3509, 0.6109]], "relaxed_in": "r²SCAN", "starting_structure": "a calculated one from the Materials Project"}, "ground_state": {"method": "r²SCAN", "program": "dft", "energy_above_hull_meV_per_atom": 48, "magnetic_order": "none"}, "notes_on_the_results": {"notes": ["Among the atoms of Hg, Vzz lies along 6 different directions.", "The remaining notes are on the crystal's structure and ground state.", "The crystal lies 48 meV per atom above another structure of this formula, one from the Materials Project in space group R-3m."]}, "run_times": {"this_property": ["r²SCAN single point with electric field gradients (24 atoms, 108 k-points): 85 s on 4 vCPUs (Intel Xeon)."]}}